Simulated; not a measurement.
{"material": "amorphous B₀.₇Al₀.₃O₁.₅ on 4H-SiC", "family": "amorphous insulators on GaN and silicon carbide", "design": {"channel": "4H-SiC", "host": "B", "guest": "Al", "share": 0.3, "nitrogen": 0}, "what": "one periodic stack of amorphous B₀.₇Al₀.₃O₁.₅ and 4H-SiC(0001), with two interfaces", "formula": "Al15B35C120H24O87Si120", "method": "Quenched from the melt with the learned potential PET-MAD, and partly relaxed in r²SCAN with the channel's inner planes held. The barriers use this stack's line-up, HSE06 edges for the channel, and dielectric-dependent PBE0 edges for the vibrating glass. The channel is two mirrored halves, whose backs are capped with hydrogen and face each other across a gap.", "check_against_measurements": {"summary": "Barriers for holes were compared with 18 photoemission values from three groups, mostly of simple oxides on GaN. A change of insulator within one group's values was 0.63 eV off, against 1.03 eV for predicting no change, but among the metal oxides alone it was hardly better than predicting no change. Barriers for electrons failed the same check (1.6 eV off, no better than no change), and oxynitrides, the interface's own dipole and the other properties are unchecked.", "properties": {"barrier for holes": {"bar": "missed, with an error in a change of 0.63 eV, where 0.5 was allowed and predicting no change gives 1.03", "least_change_taken_as_resolved": "0.65 eV"}}, "failed": {"barrier for electrons": "an error in a change of 1.63 eV, against a bar of 0.50 and 1.60 for predicting no change"}}, "known_limit": "Against 12 measured cases on GaN and SiC, ten of this method's conduction edges were within about 0.8 eV, as often high as low. MgO's was about 3 eV too low, and that of an oxide of Al and Ti 1.5 eV too high. So a change in the barrier for electrons between insulators was no better than predicting none.", "caveats": ["By our own rule, a cell is partly crystallised if its cations' strongest Bragg peak is over half a perfect crystal's. Glassy ones have 0.15 to 0.4 of it, and some lie between.", "The hybrid's gaps of these glasses can miss those of real films by about 2 eV either way. Silica's is 9.9 eV against a measured 8.9 (Afanas'ev and Stesmans, 2000), and MgO's barriers on GaN are 2.3 eV for holes and 0.1 for electrons, against a measured 1.2 and 2.8 (Supardan and colleagues, 2019)."], "quench_ps": 13.8, "partly_crystallised": false, "strongest_bragg_peak_of_the_cations": 0.226, "barriers_ev": {"electrons": 3.084, "holes": 3.024}, "r2scan_gap_at_one_k_point_ev": 2.966, "largest_force_left_ev_angstrom": 0.367, "structure_from_learned_potential": {"lattice_angstrom": [[9.228, 5.328, 0.0], [-9.228, 5.328, 0.0], [0.0, 0.0, 47.543]], "sites_fractional": [["Si", 0.998, 0.4955, 0.5754], ["Si", 0.1618, 0.8336, 0.5755], ["Si", 0.9993, 0.9978, 0.5764], ["Si", 0.1646, 0.3398, 0.5765], ["Si", 0.3353, 0.6736, 0.5753], ["Si", 0.3341, 0.1681, 0.5781], ["Si", 0.5034, 0.5079, 0.5768], ["Si", 0.6658, 0.8303, 0.5752], ["Si", 0.497, 0.9955, 0.5761], ["Si", 0.6654, 0.3333, 0.5771], ["Si", 0.8366, 0.67, 0.5752], ["Si", 0.83, 0.1656, 0.577], ["C", 0.1641, 0.666, 0.5635], ["C", 0.3316, 0.0002, 0.5637], ["C", 0.1665, 0.1701, 0.5653], ["C", 0.334, 0.5039, 0.5637], ["C", 0.5016, 0.834, 0.5618], ["C", 0.4994, 0.3365, 0.5647], ["C", 0.6693, 0.6669, 0.5621], ["C", 0.833, 0.9999, 0.5642], ["C", 0.6628, 0.1648, 0.5635], ["C", 0.8335, 0.5002, 0.5636], ["C", 0.9999, 0.8351, 0.561], ["C", 0.9972, 0.3311, 0.5622], ["Si", 0.1659, 0.6664, 0.5234], ["Si", 0.333, 0.0003, 0.5237], ["Si", 0.1667, 0.1673, 0.5242], ["Si", 0.3336, 0.5008, 0.5236], ["Si", 0.5004, 0.8335, 0.5228], ["Si", 0.4998, 0.3338, 0.5242], ["Si", 0.6672, 0.6666, 0.523], ["Si", 0.8333, 0.0, 0.5238], ["Si", 0.6658, 0.1661, 0.5238], ["Si", 0.8334, 0.5, 0.5235], ["Si", 0.9999, 0.8337, 0.5225], ["Si", 0.9993, 0.3327, 0.5231], ["C", 0.1667, 0.5, 0.5103], ["C", 0.3333, 0.8333, 0.5103], ["C", 0.1667, 1.0, 0.5103], ["C", 0.3333, 0.3333, 0.5103], ["C", 0.5, 0.6667, 0.5103], ["C", 0.5, 0.1667, 0.5103], ["C", 0.6667, 0.5, 0.5103], ["C", 0.8333, 0.8333, 0.5103], ["C", 0.6667, 1.0, 0.5103], ["C", 0.8333, 0.3333, 0.5103], ["C", 0.0, 0.6667, 0.5103], ["C", 0.0, 0.1667, 0.5103], ["Si", 0.1667, 0.5, 0.4705], ["Si", 0.3333, 0.8333, 0.4705], ["Si", 0.1667, 1.0, 0.4705], ["Si", 0.3333, 0.3333, 0.4705], ["Si", 0.5, 0.6667, 0.4705], ["Si", 0.5, 0.1667, 0.4705], ["Si", 0.6667, 0.5, 0.4705], ["Si", 0.8333, 0.8333, 0.4705], ["Si", 0.6667, 1.0, 0.4705], ["Si", 0.8333, 0.3333, 0.4705], ["Si", 0.0, 0.6667, 0.4705], ["Si", 0.0, 0.1667, 0.4705], ["C", 0.1667, 0.6667, 0.4572], ["C", 0.3333, 0.0, 0.4572], ["C", 0.1667, 0.1667, 0.4572], ["C", 0.3333, 0.5, 0.4572], ["C", 0.5, 0.8333, 0.4572], ["C", 0.5, 0.3333, 0.4572], ["C", 0.6667, 0.6667, 0.4572], ["C", 0.8333, 0.0, 0.4572], ["C", 0.6667, 0.1667, 0.4572], ["C", 0.8333, 0.5, 0.4572], ["C", 0.0, 0.8333, 0.4572], ["C", 0.0, 0.3333, 0.4572], ["Si", 0.1667, 0.6667, 0.4175], ["Si", 0.3333, 0.0, 0.4175], ["Si", 0.1667, 0.1667, 0.4175], ["Si", 0.3333, 0.5, 0.4175], ["Si", 0.5, 0.8333, 0.4175], ["Si", 0.5, 0.3333, 0.4175], ["Si", 0.6667, 0.6667, 0.4175], ["Si", 0.8333, 0.0, 0.4175], ["Si", 0.6667, 0.1667, 0.4175], ["Si", 0.8333, 0.5, 0.4175], ["Si", 0.0, 0.8333, 0.4175], ["Si", 0.0, 0.3333, 0.4175], ["C", 1.0, 0.5, 0.4044], ["C", 0.1667, 0.8333, 0.4044], ["C", 0.0, 0.0, 0.4044], ["C", 0.1667, 0.3333, 0.4044], ["C", 0.3333, 0.6667, 0.4044], ["C", 0.3333, 0.1667, 0.4044], ["C", 0.5, 0.5, 0.4044], ["C", 0.6667, 0.8333, 0.4044], ["C", 0.5, 1.0, 0.4044], ["C", 0.6667, 0.3333, 0.4044], ["C", 0.8333, 0.6667, 0.4044], ["C", 0.8333, 0.1667, 0.4044], ["Si", 1.0, 0.5, 0.3646], ["Si", 0.1667, 0.8333, 0.3646], ["Si", 0.0, 0.0, 0.3646], ["Si", 0.1667, 0.3333, 0.3646], ["Si", 0.3333, 0.6667, 0.3646], ["Si", 0.3333, 0.1667, 0.3646], ["Si", 0.5, 0.5, 0.3646], ["Si", 0.6667, 0.8333, 0.3646], ["Si", 0.5, 1.0, 0.3646], ["Si", 0.6667, 0.3333, 0.3646], ["Si", 0.8333, 0.6667, 0.3646], ["Si", 0.8333, 0.1667, 0.3646], ["C", 0.1667, 0.6667, 0.3513], ["C", 0.3333, 0.0, 0.3513], ["C", 0.1667, 0.1667, 0.3513], ["C", 0.3333, 0.5, 0.3513], ["C", 0.5, 0.8333, 0.3513], ["C", 0.5, 0.3333, 0.3513], ["C", 0.6667, 0.6667, 0.3513], ["C", 0.8333, 0.0, 0.3513], ["C", 0.6667, 0.1667, 0.3513], ["C", 0.8333, 0.5, 0.3513], ["C", 0.0, 0.8333, 0.3513], ["C", 0.0, 0.3333, 0.3513], ["H", 0.1667, 0.6667, 0.3288], ["H", 0.3333, 0.0, 0.3288], ["H", 0.1667, 0.1667, 0.3288], ["H", 0.3333, 0.5, 0.3288], ["H", 0.5, 0.8333, 0.3288], ["H", 0.5, 0.3333, 0.3288], ["H", 0.6667, 0.6667, 0.3288], ["H", 0.8333, 0.0, 0.3288], ["H", 0.6667, 0.1667, 0.3288], ["H", 0.8333, 0.5, 0.3288], ["H", 0.0, 0.8333, 0.3288], ["H", 0.0, 0.3333, 0.3288], ["Si", 0.9958, 0.5047, 0.0009], ["Si", 0.1661, 0.834, 0.9993], ["Si", 0.0045, 0.0055, 0.0043], ["Si", 0.1649, 0.336, 0.0008], ["Si", 0.3347, 0.6659, 0.0004], ["Si", 0.3283, 0.165, 0.0008], ["Si", 0.4933, 0.5047, 0.9985], ["Si", 0.6704, 0.8335, 0.9997], ["Si", 0.4997, 0.0029, 0.9978], ["Si", 0.672, 0.3425, 0.0001], ["Si", 0.8302, 0.6726, 0.0008], ["Si", 0.8364, 0.1704, 0.998], ["C", 0.1676, 0.6684, 0.0125], ["C", 0.3339, 0.0009, 0.0127], ["C", 0.1692, 0.1724, 0.0154], ["C", 0.3305, 0.5, 0.0142], ["C", 0.5029, 0.8372, 0.0116], ["C", 0.4987, 0.3361, 0.0106], ["C", 0.6619, 0.6659, 0.0137], ["C", 0.8341, 0.004, 0.0129], ["C", 0.6684, 0.1698, 0.0111], ["C", 0.8327, 0.5073, 0.0145], ["C", 0.0007, 0.8353, 0.0138], ["C", 0.9973, 0.336, 0.0129], ["Si", 0.1669, 0.6669, 0.0527], ["Si", 0.3336, 0.9999, 0.0527], ["Si", 0.1677, 0.1681, 0.0541], ["Si", 0.333, 0.4999, 0.0533], ["Si", 0.5007, 0.8343, 0.0523], ["Si", 0.4998, 0.3343, 0.0522], ["Si", 0.6652, 0.666, 0.0531], ["Si", 0.8328, 0.001, 0.0531], ["Si", 0.6672, 0.1669, 0.0522], ["Si", 0.8331, 0.5014, 0.0535], ["Si", 0.0003, 0.8331, 0.0534], ["Si", 0.9991, 0.3335, 0.0528], ["C", 0.1667, 0.5, 0.0661], ["C", 0.3333, 0.8333, 0.0661], ["C", 0.1667, 1.0, 0.0661], ["C", 0.3333, 0.3333, 0.0661], ["C", 0.5, 0.6667, 0.0661], ["C", 0.5, 0.1667, 0.0661], ["C", 0.6667, 0.5, 0.0661], ["C", 0.8333, 0.8333, 0.0661], ["C", 0.6667, 1.0, 0.0661], ["C", 0.8333, 0.3333, 0.0661], ["C", 0.0, 0.6667, 0.0661], ["C", 0.0, 0.1667, 0.0661], ["Si", 0.1667, 0.5, 0.1059], ["Si", 0.3333, 0.8333, 0.1059], ["Si", 0.1667, 1.0, 0.1059], ["Si", 0.3333, 0.3333, 0.1059], ["Si", 0.5, 0.6667, 0.1059], ["Si", 0.5, 0.1667, 0.1059], ["Si", 0.6667, 0.5, 0.1059], ["Si", 0.8333, 0.8333, 0.1059], ["Si", 0.6667, 1.0, 0.1059], ["Si", 0.8333, 0.3333, 0.1059], ["Si", 0.0, 0.6667, 0.1059], ["Si", 0.0, 0.1667, 0.1059], ["C", 0.1667, 0.6667, 0.1192], ["C", 0.3333, 0.0, 0.1192], ["C", 0.1667, 0.1667, 0.1192], ["C", 0.3333, 0.5, 0.1192], ["C", 0.5, 0.8333, 0.1192], ["C", 0.5, 0.3333, 0.1192], ["C", 0.6667, 0.6667, 0.1192], ["C", 0.8333, 0.0, 0.1192], ["C", 0.6667, 0.1667, 0.1192], ["C", 0.8333, 0.5, 0.1192], ["C", 0.0, 0.8333, 0.1192], ["C", 0.0, 0.3333, 0.1192], ["Si", 0.1667, 0.6667, 0.1589], ["Si", 0.3333, 0.0, 0.1589], ["Si", 0.1667, 0.1667, 0.1589], ["Si", 0.3333, 0.5, 0.1589], ["Si", 0.5, 0.8333, 0.1589], ["Si", 0.5, 0.3333, 0.1589], ["Si", 0.6667, 0.6667, 0.1589], ["Si", 0.8333, 0.0, 0.1589], ["Si", 0.6667, 0.1667, 0.1589], ["Si", 0.8333, 0.5, 0.1589], ["Si", 0.0, 0.8333, 0.1589], ["Si", 0.0, 0.3333, 0.1589], ["C", 1.0, 0.5, 0.172], ["C", 0.1667, 0.8333, 0.172], ["C", 0.0, 0.0, 0.172], ["C", 0.1667, 0.3333, 0.172], ["C", 0.3333, 0.6667, 0.172], ["C", 0.3333, 0.1667, 0.172], ["C", 0.5, 0.5, 0.172], ["C", 0.6667, 0.8333, 0.172], ["C", 0.5, 1.0, 0.172], ["C", 0.6667, 0.3333, 0.172], ["C", 0.8333, 0.6667, 0.172], ["C", 0.8333, 0.1667, 0.172], ["Si", 1.0, 0.5, 0.2118], ["Si", 0.1667, 0.8333, 0.2118], ["Si", 0.0, 0.0, 0.2118], ["Si", 0.1667, 0.3333, 0.2118], ["Si", 0.3333, 0.6667, 0.2118], ["Si", 0.3333, 0.1667, 0.2118], ["Si", 0.5, 0.5, 0.2118], ["Si", 0.6667, 0.8333, 0.2118], ["Si", 0.5, 1.0, 0.2118], ["Si", 0.6667, 0.3333, 0.2118], ["Si", 0.8333, 0.6667, 0.2118], ["Si", 0.8333, 0.1667, 0.2118], ["C", 0.1667, 0.6667, 0.2251], ["C", 0.3333, 0.0, 0.2251], ["C", 0.1667, 0.1667, 0.2251], ["C", 0.3333, 0.5, 0.2251], ["C", 0.5, 0.8333, 0.2251], ["C", 0.5, 0.3333, 0.2251], ["C", 0.6667, 0.6667, 0.2251], ["C", 0.8333, 0.0, 0.2251], ["C", 0.6667, 0.1667, 0.2251], ["C", 0.8333, 0.5, 0.2251], ["C", 0.0, 0.8333, 0.2251], ["C", 0.0, 0.3333, 0.2251], ["H", 0.1667, 0.6667, 0.2476], ["H", 0.3333, 0.0, 0.2476], ["H", 0.1667, 0.1667, 0.2476], ["H", 0.3333, 0.5, 0.2476], ["H", 0.5, 0.8333, 0.2476], ["H", 0.5, 0.3333, 0.2476], ["H", 0.6667, 0.6667, 0.2476], ["H", 0.8333, 0.0, 0.2476], ["H", 0.6667, 0.1667, 0.2476], ["H", 0.8333, 0.5, 0.2476], ["H", 0.0, 0.8333, 0.2476], ["H", 0.0, 0.3333, 0.2476], ["O", 0.6107, 0.4316, 0.8522], ["O", 0.1911, 0.5829, 0.6964], ["O", 0.7097, 0.18, 0.7845], ["O", 0.1166, 0.7402, 0.7138], ["B", 0.1274, 0.1394, 0.8742], ["O", 0.1928, 0.2172, 0.688], ["B", 0.4006, 0.8324, 0.6239], ["O", 0.9691, 0.5046, 0.967], ["O", 0.3563, 0.5514, 0.9229], ["O", 0.8679, 0.7016, 0.6097], ["Al", 0.2533, 0.4543, 0.849], ["O", 0.6348, 0.6869, 0.7581], ["O", 0.292, 0.8475, 0.8144], ["O", 0.5181, 0.5438, 0.6107], ["B", 0.5348, 0.4827, 0.8368], ["B", 0.1035, 0.4433, 0.6245], ["B", 0.3644, 0.054, 0.6848], ["O", 0.3457, 0.4377, 0.7736], ["B", 0.3895, 0.5726, 0.9508], ["O", 0.1274, 0.8287, 0.6099], ["O", 0.3584, 0.087, 0.6571], ["O", 0.7036, 0.3666, 0.9663], ["Al", 0.0408, 0.8187, 0.7787], ["O", 0.2077, 0.9697, 0.7842], ["O", 0.8618, 0.5189, 0.8443], ["Al", 0.8088, 0.3105, 0.6279], ["O", 0.8814, 0.4865, 0.7579], ["B", 0.7164, 0.4158, 0.8395], ["O", 0.4315, 0.5025, 0.8496], ["O", 0.6857, 0.2994, 0.8235], ["O", 0.8237, 0.6922, 0.9664], ["O", 0.4717, 0.5198, 0.9643], ["Al", 0.7996, 0.2211, 0.9262], ["O", 0.9264, 0.042, 0.8238], ["O", 0.5572, 0.688, 0.6515], ["O", 0.8395, 0.398, 0.9258], ["O", 0.3642, 0.3126, 0.6504], ["B", 0.7724, 0.2614, 0.808], ["O", 0.5726, 0.5151, 0.8094], ["O", 0.9668, 0.8223, 0.6933], ["O", 0.0005, 0.9617, 0.6105], ["B", 0.8348, 0.812, 0.6931], ["B", 0.2272, 0.3477, 0.7869], ["O", 0.1211, 0.5195, 0.7724], ["O", 0.7845, 0.8474, 0.6706], ["B", 0.0125, 0.2873, 0.8852], ["O", 0.8287, 0.1759, 0.6108], ["O", 0.1563, 0.3253, 0.9666], ["O", 0.0272, 0.0286, 0.9697], ["O", 0.4966, 0.0037, 0.9634], ["Al", 0.998, 0.206, 0.8092], ["B", 0.4707, 0.9023, 0.674], ["Al", 0.2838, 0.0006, 0.8861], ["O", 0.7481, 0.7676, 0.7177], ["O", 0.0932, 0.232, 0.7745], ["O", 0.2258, 0.5482, 0.8812], ["O", 0.3744, 0.989, 0.9205], ["B", 0.6414, 0.8114, 0.6669], ["B", 0.7857, 0.7839, 0.9524], ["O", 0.3042, 0.4629, 0.6764], ["O", 0.437, 0.982, 0.6912], ["O", 0.3, 0.083, 0.7067], ["O", 0.1913, 0.3349, 0.8158], ["B", 0.0537, 0.138, 0.7512], ["B", 0.3533, 0.1874, 0.6403], ["Al", 0.9957, 0.933, 0.9085], ["Al", 0.8323, 0.8526, 0.7539], ["Al", 0.2139, 0.6471, 0.8006], ["O", 0.8572, 0.175, 0.962], ["O", 0.647, 0.794, 0.8122], ["O", 0.1614, 0.3717, 0.6107], ["Al", 0.2106, 0.8223, 0.9315], ["O", 0.9581, 0.2214, 0.9123], ["O", 0.1245, 0.8797, 0.9071], ["O", 0.253, 0.1385, 0.8742], ["O", 0.2939, 0.1428, 0.9662], ["O", 0.9429, 0.5276, 0.6912], ["Al", 0.0556, 0.5417, 0.8609], ["O", 0.3824, 0.8256, 0.6519], ["O", 0.1716, 0.554, 0.8329], ["O", 0.9846, 0.8148, 0.7427], ["O", 0.9563, 0.3617, 0.8745], ["O", 0.1611, 0.8344, 0.9654], ["O", 0.4615, 0.0508, 0.79], ["Al", 0.0239, 0.1933, 0.9452], ["B", 0.0801, 0.6124, 0.6998], ["B", 0.2185, 0.1487, 0.7096], ["O", 0.5695, 0.2549, 0.7583], ["O", 0.6276, 0.0898, 0.9201], ["O", 0.68, 0.3368, 0.6109], ["B", 0.0079, 0.5444, 0.7714], ["O", 0.4777, 0.9637, 0.6102], ["B", 0.2883, 0.3301, 0.6714], ["O", 0.5923, 0.8926, 0.6794], ["O", 0.6974, 0.8286, 0.9657], ["O", 0.913, 0.0371, 0.7486], ["O", 0.3446, 0.6528, 0.9665], ["B", 0.8307, 0.3827, 0.6878], ["O", 0.3628, 0.951, 0.8607], ["O", 0.9954, 0.4675, 0.6109], ["O", 0.8872, 0.8276, 0.7878], ["O", 0.908, 0.2992, 0.8152], ["O", 0.163, 0.146, 0.7354], ["O", 0.123, 0.4843, 0.6512], ["O", 0.8159, 0.3164, 0.6628], ["B", 0.9273, 0.6706, 0.8505], ["B", 0.521, 0.7902, 0.8165], ["B", 0.1614, 0.0896, 0.9551], ["O", 0.7387, 0.318, 0.7089], ["B", 0.6635, 0.6342, 0.7334], ["O", 0.65, 0.8068, 0.6093], ["Al", 0.8318, 0.8583, 0.8212], ["O", 0.1258, 0.2759, 0.8716], ["O", 0.6536, 0.5107, 0.7279], ["O", 0.0499, 0.6687, 0.79], ["B", 0.3856, 0.8902, 0.8387], ["B", 0.2717, 0.5971, 0.908], ["O", 0.839, 0.8367, 0.927], ["O", 0.9951, 0.0253, 0.8794], ["B", 0.5769, 0.1657, 0.7766], ["O", 0.3379, 0.7005, 0.6096], ["Al", 0.7152, 0.3903, 0.7396], ["B", 0.0239, 0.7912, 0.7167], ["B", 0.5037, 0.0311, 0.9344], ["B", 0.207, 0.5088, 0.6748], ["B", 0.576, 0.6763, 0.6237], ["Al", 0.5051, 0.5919, 0.7864], ["O", 0.2267, 0.682, 0.9199], ["O", 0.8707, 0.7531, 0.8438], ["O", 0.0557, 0.7072, 0.8632], ["O", 0.4106, 0.6926, 0.7982], ["O", 0.4977, 0.8633, 0.8375], ["B", 0.9984, 0.8309, 0.6126], ["O", 0.1242, 0.1115, 0.9287], ["B", 0.8383, 0.4324, 0.9527], ["B", 0.3206, 0.9656, 0.7949], ["O", 0.339, 0.1642, 0.6119]]}, "structure_after_r2scan": {"lattice_angstrom": [[9.228, 5.328, 0.0], [-9.228, 5.328, 0.0], [0.0, 0.0, 47.543]], "sites_fractional": [["Si", 0.9988, 0.495, 0.5752], ["Si", 0.1621, 0.832, 0.5755], ["Si", 0.9992, 0.9969, 0.5765], ["Si", 0.1653, 0.3389, 0.5765], ["Si", 0.3352, 0.6721, 0.575], ["Si", 0.3341, 0.1658, 0.5783], ["Si", 0.5035, 0.5062, 0.5768], ["Si", 0.6651, 0.8289, 0.5753], ["Si", 0.4973, 0.9942, 0.576], ["Si", 0.666, 0.332, 0.5773], ["Si", 0.8358, 0.6683, 0.5751], ["Si", 0.8307, 0.1648, 0.5768], ["C", 0.1643, 0.6652, 0.5633], ["C", 0.3317, 0.9989, 0.5638], ["C", 0.1669, 0.169, 0.5655], ["C", 0.3345, 0.5027, 0.5636], ["C", 0.5017, 0.8331, 0.5617], ["C", 0.4993, 0.3348, 0.565], ["C", 0.6691, 0.6659, 0.5621], ["C", 0.8328, 0.9988, 0.5643], ["C", 0.663, 0.1637, 0.5635], ["C", 0.8336, 0.4991, 0.5637], ["C", 0.9999, 0.834, 0.5609], ["C", 0.998, 0.3305, 0.5621], ["Si", 0.1658, 0.6662, 0.5233], ["Si", 0.333, 1.0, 0.5238], ["Si", 0.1666, 0.167, 0.5243], ["Si", 0.3338, 0.5005, 0.5236], ["Si", 0.5006, 0.8334, 0.5228], ["Si", 0.4999, 0.3335, 0.5243], ["Si", 0.6673, 0.6664, 0.523], ["Si", 0.8332, 0.9997, 0.5238], ["Si", 0.6656, 0.1658, 0.5238], ["Si", 0.8334, 0.4998, 0.5236], ["Si", 0.9999, 0.8335, 0.5225], ["Si", 0.9994, 0.3325, 0.5231], ["C", 0.1667, 0.5, 0.5103], ["C", 0.3333, 0.8333, 0.5103], ["C", 0.1667, 1.0, 0.5103], ["C", 0.3333, 0.3333, 0.5103], ["C", 0.5, 0.6667, 0.5103], ["C", 0.5, 0.1667, 0.5103], ["C", 0.6667, 0.5, 0.5103], ["C", 0.8333, 0.8333, 0.5103], ["C", 0.6667, 1.0, 0.5103], ["C", 0.8333, 0.3333, 0.5103], ["C", 0.0, 0.6667, 0.5103], ["C", 0.0, 0.1667, 0.5103], ["Si", 0.1667, 0.5, 0.4705], ["Si", 0.3333, 0.8333, 0.4705], ["Si", 0.1667, 1.0, 0.4705], ["Si", 0.3333, 0.3333, 0.4705], ["Si", 0.5, 0.6667, 0.4705], ["Si", 0.5, 0.1667, 0.4705], ["Si", 0.6667, 0.5, 0.4705], ["Si", 0.8333, 0.8333, 0.4705], ["Si", 0.6667, 1.0, 0.4705], ["Si", 0.8333, 0.3333, 0.4705], ["Si", 0.0, 0.6667, 0.4705], ["Si", 0.0, 0.1667, 0.4705], ["C", 0.1667, 0.6667, 0.4572], ["C", 0.3333, 0.0, 0.4572], ["C", 0.1667, 0.1667, 0.4572], ["C", 0.3333, 0.5, 0.4572], ["C", 0.5, 0.8333, 0.4572], ["C", 0.5, 0.3333, 0.4572], ["C", 0.6667, 0.6667, 0.4572], ["C", 0.8333, 0.0, 0.4572], ["C", 0.6667, 0.1667, 0.4572], ["C", 0.8333, 0.5, 0.4572], ["C", 0.0, 0.8333, 0.4572], ["C", 0.0, 0.3333, 0.4572], ["Si", 0.1667, 0.6667, 0.4175], ["Si", 0.3333, 0.0, 0.4175], ["Si", 0.1667, 0.1667, 0.4175], ["Si", 0.3333, 0.5, 0.4175], ["Si", 0.5, 0.8333, 0.4175], ["Si", 0.5, 0.3333, 0.4175], ["Si", 0.6667, 0.6667, 0.4175], ["Si", 0.8333, 0.0, 0.4175], ["Si", 0.6667, 0.1667, 0.4175], ["Si", 0.8333, 0.5, 0.4175], ["Si", 0.0, 0.8333, 0.4175], ["Si", 0.0, 0.3333, 0.4175], ["C", 1.0, 0.5, 0.4044], ["C", 0.1667, 0.8333, 0.4044], ["C", 0.0, 0.0, 0.4044], ["C", 0.1667, 0.3333, 0.4044], ["C", 0.3333, 0.6667, 0.4044], ["C", 0.3333, 0.1667, 0.4044], ["C", 0.5, 0.5, 0.4044], ["C", 0.6667, 0.8333, 0.4044], ["C", 0.5, 1.0, 0.4044], ["C", 0.6667, 0.3333, 0.4044], ["C", 0.8333, 0.6667, 0.4044], ["C", 0.8333, 0.1667, 0.4044], ["Si", 1.0, 0.5, 0.3646], ["Si", 0.1667, 0.8333, 0.3646], ["Si", 0.0, 0.0, 0.3646], ["Si", 0.1667, 0.3333, 0.3646], ["Si", 0.3333, 0.6667, 0.3646], ["Si", 0.3333, 0.1667, 0.3646], ["Si", 0.5, 0.5, 0.3646], ["Si", 0.6667, 0.8333, 0.3646], ["Si", 0.5, 1.0, 0.3646], ["Si", 0.6667, 0.3333, 0.3646], ["Si", 0.8333, 0.6667, 0.3646], ["Si", 0.8333, 0.1667, 0.3646], ["C", 0.1667, 0.6667, 0.3513], ["C", 0.3333, 0.0, 0.3513], ["C", 0.1667, 0.1667, 0.3513], ["C", 0.3333, 0.5, 0.3513], ["C", 0.5, 0.8333, 0.3513], ["C", 0.5, 0.3333, 0.3513], ["C", 0.6667, 0.6667, 0.3513], ["C", 0.8333, 0.0, 0.3513], ["C", 0.6667, 0.1667, 0.3513], ["C", 0.8333, 0.5, 0.3513], ["C", 0.0, 0.8333, 0.3513], ["C", 0.0, 0.3333, 0.3513], ["H", 0.1667, 0.6667, 0.3288], ["H", 0.3333, 0.0, 0.3288], ["H", 0.1667, 0.1667, 0.3288], ["H", 0.3333, 0.5, 0.3288], ["H", 0.5, 0.8333, 0.3288], ["H", 0.5, 0.3333, 0.3288], ["H", 0.6667, 0.6667, 0.3288], ["H", 0.8333, 0.0, 0.3288], ["H", 0.6667, 0.1667, 0.3288], ["H", 0.8333, 0.5, 0.3288], ["H", 0.0, 0.8333, 0.3288], ["H", 0.0, 0.3333, 0.3288], ["Si", 0.996, 0.5014, 0.0007], ["Si", 0.1662, 0.8306, 0.9988], ["Si", 0.0055, 0.0031, 0.004], ["Si", 0.1662, 0.3336, 0.0006], ["Si", 0.3352, 0.6645, 0.0007], ["Si", 0.3306, 0.1626, 0.0009], ["Si", 0.495, 0.503, 0.9993], ["Si", 0.6705, 0.8308, 0.0001], ["Si", 0.5034, 0.0011, 0.9987], ["Si", 0.6726, 0.3389, 0.0], ["Si", 0.8299, 0.6683, 0.0013], ["Si", 0.837, 0.1676, 0.9985], ["C", 0.1676, 0.6659, 0.0125], ["C", 0.3348, 0.9979, 0.0126], ["C", 0.1703, 0.1701, 0.0152], ["C", 0.3308, 0.4981, 0.0143], ["C", 0.5032, 0.8343, 0.0122], ["C", 0.4999, 0.3342, 0.0108], ["C", 0.6628, 0.664, 0.0143], ["C", 0.8351, 0.0015, 0.013], ["C", 0.6699, 0.1685, 0.012], ["C", 0.8332, 0.5042, 0.0146], ["C", 0.0014, 0.8331, 0.0136], ["C", 0.9989, 0.3342, 0.0129], ["Si", 0.1667, 0.6664, 0.0526], ["Si", 0.3335, 0.9992, 0.0525], ["Si", 0.1678, 0.1678, 0.0539], ["Si", 0.3327, 0.4994, 0.0533], ["Si", 0.5008, 0.8335, 0.0524], ["Si", 0.5, 0.3338, 0.0522], ["Si", 0.6652, 0.6656, 0.0533], ["Si", 0.833, 0.0005, 0.053], ["Si", 0.6677, 0.1669, 0.0523], ["Si", 0.8331, 0.5009, 0.0534], ["Si", 0.0005, 0.8328, 0.0532], ["Si", 0.9995, 0.3333, 0.0527], ["C", 0.1667, 0.5, 0.0661], ["C", 0.3333, 0.8333, 0.0661], ["C", 0.1667, 1.0, 0.0661], ["C", 0.3333, 0.3333, 0.0661], ["C", 0.5, 0.6667, 0.0661], ["C", 0.5, 0.1667, 0.0661], ["C", 0.6667, 0.5, 0.0661], ["C", 0.8333, 0.8333, 0.0661], ["C", 0.6667, 1.0, 0.0661], ["C", 0.8333, 0.3333, 0.0661], ["C", 0.0, 0.6667, 0.0661], ["C", 0.0, 0.1667, 0.0661], ["Si", 0.1667, 0.5, 0.1059], ["Si", 0.3333, 0.8333, 0.1059], ["Si", 0.1667, 1.0, 0.1059], ["Si", 0.3333, 0.3333, 0.1059], ["Si", 0.5, 0.6667, 0.1059], ["Si", 0.5, 0.1667, 0.1059], ["Si", 0.6667, 0.5, 0.1059], ["Si", 0.8333, 0.8333, 0.1059], ["Si", 0.6667, 1.0, 0.1059], ["Si", 0.8333, 0.3333, 0.1059], ["Si", 0.0, 0.6667, 0.1059], ["Si", 0.0, 0.1667, 0.1059], ["C", 0.1667, 0.6667, 0.1192], ["C", 0.3333, 0.0, 0.1192], ["C", 0.1667, 0.1667, 0.1192], ["C", 0.3333, 0.5, 0.1192], ["C", 0.5, 0.8333, 0.1192], ["C", 0.5, 0.3333, 0.1192], ["C", 0.6667, 0.6667, 0.1192], ["C", 0.8333, 0.0, 0.1192], ["C", 0.6667, 0.1667, 0.1192], ["C", 0.8333, 0.5, 0.1192], ["C", 0.0, 0.8333, 0.1192], ["C", 0.0, 0.3333, 0.1192], ["Si", 0.1667, 0.6667, 0.1589], ["Si", 0.3333, 0.0, 0.1589], ["Si", 0.1667, 0.1667, 0.1589], ["Si", 0.3333, 0.5, 0.1589], ["Si", 0.5, 0.8333, 0.1589], ["Si", 0.5, 0.3333, 0.1589], ["Si", 0.6667, 0.6667, 0.1589], ["Si", 0.8333, 0.0, 0.1589], ["Si", 0.6667, 0.1667, 0.1589], ["Si", 0.8333, 0.5, 0.1589], ["Si", 0.0, 0.8333, 0.1589], ["Si", 0.0, 0.3333, 0.1589], ["C", 1.0, 0.5, 0.172], ["C", 0.1667, 0.8333, 0.172], ["C", 0.0, 0.0, 0.172], ["C", 0.1667, 0.3333, 0.172], ["C", 0.3333, 0.6667, 0.172], ["C", 0.3333, 0.1667, 0.172], ["C", 0.5, 0.5, 0.172], ["C", 0.6667, 0.8333, 0.172], ["C", 0.5, 1.0, 0.172], ["C", 0.6667, 0.3333, 0.172], ["C", 0.8333, 0.6667, 0.172], ["C", 0.8333, 0.1667, 0.172], ["Si", 1.0, 0.5, 0.2118], ["Si", 0.1667, 0.8333, 0.2118], ["Si", 0.0, 0.0, 0.2118], ["Si", 0.1667, 0.3333, 0.2118], ["Si", 0.3333, 0.6667, 0.2118], ["Si", 0.3333, 0.1667, 0.2118], ["Si", 0.5, 0.5, 0.2118], ["Si", 0.6667, 0.8333, 0.2118], ["Si", 0.5, 1.0, 0.2118], ["Si", 0.6667, 0.3333, 0.2118], ["Si", 0.8333, 0.6667, 0.2118], ["Si", 0.8333, 0.1667, 0.2118], ["C", 0.1667, 0.6667, 0.2251], ["C", 0.3333, 0.0, 0.2251], ["C", 0.1667, 0.1667, 0.2251], ["C", 0.3333, 0.5, 0.2251], ["C", 0.5, 0.8333, 0.2251], ["C", 0.5, 0.3333, 0.2251], ["C", 0.6667, 0.6667, 0.2251], ["C", 0.8333, 0.0, 0.2251], ["C", 0.6667, 0.1667, 0.2251], ["C", 0.8333, 0.5, 0.2251], ["C", 0.0, 0.8333, 0.2251], ["C", 0.0, 0.3333, 0.2251], ["H", 0.1667, 0.6667, 0.2476], ["H", 0.3333, 0.0, 0.2476], ["H", 0.1667, 0.1667, 0.2476], ["H", 0.3333, 0.5, 0.2476], ["H", 0.5, 0.8333, 0.2476], ["H", 0.5, 0.3333, 0.2476], ["H", 0.6667, 0.6667, 0.2476], ["H", 0.8333, 0.0, 0.2476], ["H", 0.6667, 0.1667, 0.2476], ["H", 0.8333, 0.5, 0.2476], ["H", 0.0, 0.8333, 0.2476], ["H", 0.0, 0.3333, 0.2476], ["O", 0.6374, 0.419, 0.8572], ["O", 0.207, 0.5653, 0.697], ["O", 0.7125, 0.151, 0.7903], ["O", 0.1293, 0.7156, 0.7168], ["B", 0.0911, 0.0826, 0.8687], ["O", 0.2263, 0.2364, 0.6946], ["B", 0.4092, 0.8286, 0.6236], ["O", 0.9684, 0.4978, 0.9668], ["O", 0.358, 0.5442, 0.9242], ["O", 0.866, 0.6993, 0.6096], ["Al", 0.2583, 0.4165, 0.8506], ["O", 0.6489, 0.6371, 0.761], ["O", 0.313, 0.8112, 0.8124], ["O", 0.5212, 0.5409, 0.6108], ["B", 0.5427, 0.4459, 0.8413], ["B", 0.1092, 0.4467, 0.6242], ["B", 0.3735, 0.0382, 0.6835], ["O", 0.3592, 0.3921, 0.7729], ["B", 0.3909, 0.5696, 0.9519], ["O", 0.1252, 0.825, 0.6098], ["O", 0.3548, 0.0594, 0.6556], ["O", 0.7039, 0.3596, 0.9662], ["Al", 0.0461, 0.7715, 0.7809], ["O", 0.213, 0.9244, 0.7838], ["O", 0.8888, 0.5055, 0.8501], ["Al", 0.8142, 0.3119, 0.6275], ["O", 0.8978, 0.4387, 0.7592], ["B", 0.7409, 0.3978, 0.8456], ["O", 0.4329, 0.4537, 0.8541], ["O", 0.7125, 0.2815, 0.8299], ["O", 0.818, 0.6807, 0.9671], ["O", 0.4738, 0.5192, 0.9652], ["Al", 0.8008, 0.2029, 0.9268], ["O", 0.9493, 0.0174, 0.8254], ["O", 0.5861, 0.6839, 0.6523], ["O", 0.8391, 0.3793, 0.926], ["O", 0.3764, 0.2925, 0.653], ["B", 0.7871, 0.2358, 0.8126], ["O", 0.5736, 0.4712, 0.8135], ["O", 0.9747, 0.7927, 0.6967], ["O", 0.9991, 0.9589, 0.6105], ["B", 0.8436, 0.7848, 0.6965], ["B", 0.2392, 0.3097, 0.7867], ["O", 0.1435, 0.4863, 0.7729], ["O", 0.8037, 0.8368, 0.6749], ["B", 0.0105, 0.2561, 0.8853], ["O", 0.8315, 0.1765, 0.6105], ["O", 0.1592, 0.3209, 0.9663], ["O", 0.0324, 0.0281, 0.9693], ["O", 0.5202, 0.0087, 0.9652], ["Al", 0.0139, 0.1788, 0.8099], ["B", 0.4926, 0.8969, 0.6737], ["Al", 0.2115, 0.9008, 0.8725], ["O", 0.75, 0.7281, 0.7199], ["O", 0.1025, 0.1946, 0.7749], ["O", 0.2308, 0.5172, 0.8818], ["O", 0.3813, 0.9232, 0.9236], ["B", 0.6639, 0.8044, 0.6686], ["B", 0.7834, 0.7751, 0.9534], ["O", 0.3165, 0.4569, 0.6709], ["O", 0.4573, 0.9784, 0.6901], ["O", 0.3091, 0.0673, 0.7053], ["O", 0.2067, 0.3067, 0.8154], ["B", 0.0516, 0.0919, 0.7528], ["B", 0.3559, 0.1686, 0.6406], ["Al", 0.0013, 0.9206, 0.9109], ["Al", 0.8343, 0.8066, 0.7583], ["Al", 0.2312, 0.6113, 0.8013], ["O", 0.8613, 0.1683, 0.9627], ["O", 0.6661, 0.7637, 0.8143], ["O", 0.1635, 0.372, 0.6107], ["Al", 0.2072, 0.7929, 0.9317], ["O", 0.96, 0.2002, 0.9129], ["O", 0.1208, 0.8535, 0.9066], ["O", 0.1965, 0.0527, 0.8621], ["O", 0.2999, 0.1386, 0.9664], ["O", 0.9549, 0.4999, 0.6958], ["Al", 0.0742, 0.5195, 0.8626], ["O", 0.4058, 0.8179, 0.6518], ["O", 0.1836, 0.5227, 0.8339], ["O", 0.9795, 0.7648, 0.7459], ["O", 0.9631, 0.3389, 0.8749], ["O", 0.1586, 0.8249, 0.965], ["O", 0.4642, 0.0459, 0.7965], ["Al", 0.0265, 0.1802, 0.9464], ["B", 0.0939, 0.5891, 0.7025], ["B", 0.2298, 0.1329, 0.7108], ["O", 0.5849, 0.2254, 0.7604], ["O", 0.6344, 0.0648, 0.9202], ["O", 0.6826, 0.3354, 0.6111], ["B", 0.0238, 0.5021, 0.7726], ["O", 0.4801, 0.9609, 0.6102], ["B", 0.3074, 0.3259, 0.673], ["O", 0.6135, 0.8875, 0.68], ["O", 0.6971, 0.8233, 0.9662], ["O", 0.91, 0.9908, 0.7534], ["O", 0.3452, 0.6524, 0.9665], ["B", 0.8428, 0.3582, 0.6893], ["O", 0.3685, 0.9179, 0.8586], ["O", 0.9984, 0.4686, 0.611], ["O", 0.8994, 0.7877, 0.7917], ["O", 0.9255, 0.2721, 0.8166], ["O", 0.1468, 0.0899, 0.7344], ["O", 0.134, 0.4936, 0.6507], ["O", 0.8252, 0.3149, 0.6623], ["B", 0.9484, 0.6562, 0.8526], ["B", 0.5366, 0.7508, 0.8183], ["B", 0.1695, 0.0825, 0.9547], ["O", 0.7551, 0.277, 0.7099], ["B", 0.6793, 0.5932, 0.7351], ["O", 0.6483, 0.804, 0.6094], ["Al", 0.8482, 0.8339, 0.8239], ["O", 0.1143, 0.2337, 0.8697], ["O", 0.6783, 0.4752, 0.7285], ["O", 0.0593, 0.6234, 0.7916], ["B", 0.4013, 0.8567, 0.838], ["B", 0.261, 0.5691, 0.9091], ["O", 0.8419, 0.8284, 0.9284], ["O", 0.966, 0.9881, 0.8812], ["B", 0.5847, 0.1442, 0.7814], ["O", 0.3381, 0.6977, 0.6092], ["Al", 0.7331, 0.3499, 0.7407], ["B", 0.0291, 0.7575, 0.7197], ["B", 0.5116, 0.9987, 0.9356], ["B", 0.2204, 0.5036, 0.6732], ["B", 0.5861, 0.6735, 0.6239], ["Al", 0.5124, 0.5406, 0.7881], ["O", 0.1863, 0.632, 0.9185], ["O", 0.8877, 0.7345, 0.8477], ["O", 0.0919, 0.7072, 0.8609], ["O", 0.4269, 0.6475, 0.8004], ["O", 0.51, 0.8254, 0.8384], ["B", 0.9969, 0.828, 0.6126], ["O", 0.133, 0.0984, 0.9279], ["B", 0.8376, 0.4198, 0.9526], ["B", 0.3291, 0.9349, 0.7961], ["O", 0.3376, 0.157, 0.6121]]}, "definitions": "The barrier for holes is the channel's valence edge less the insulator's, and that for electrons is the insulator's conduction edge less the channel's. By our own rule, the glass's valence edge passes over one filled level for every 20 anions, which in oxides usually puts it 0.2 to 0.7 eV under the highest, and with nitrogen can put it further. Its conduction edge passes over up to as many empty levels that are spread over fewer than ten atoms.", "run_times": ["r²SCAN and HSE06 on the channel's crystal (8 atoms): 8 s on 16 vCPUs (Intel Xeon).", "melt, quench and vibrations of the glass with PET-MAD, 6 runs (125 atoms): 2,327 to 3,425 s each on 4 vCPUs (AMD EPYC).", "r²SCAN relaxation of the glass in the DFT code, 6 runs (125 atoms): 206 to 721 s each on 16 vCPUs (AMD EPYC, Intel Xeon).", "levels of the glass in the DFT code, once with HSE06 and twice with dielectric-dependent PBE0, 6 runs (125 atoms): 221 to 334 s each on 16 vCPUs (AMD EPYC).", "melt and quench of the insulator on the channel with PET-MAD, 10 runs (305 atoms): 788 to 6,338 s each on 16 vCPUs (AMD EPYC, Intel Xeon).", "r²SCAN relaxation of the stack in the DFT code, 10 runs (401 atoms): 216 to 737 s each on 16 vCPUs (AMD EPYC, Intel Xeon)."]}